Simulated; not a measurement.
{"formula": "ZnSnAs2", "space_group": "P-4m2", "property": "phonon spectrum", "method": {"name": "harmonic phonons by finite displacements in r²SCAN+rVV10", "program": "The DFT code for the forces and phonopy 4.13 for the dynamical matrices, with our own scripts for the force constants, their interpolation and the sums", "known_error": "In our tests of r²SCAN on insulators without moments, the highest optical frequency at Γ, without any longitudinal shift, was typically 1.3% from the measured one (91 crystals) and the entropy at 298 K 1.2% (62), with nine in ten within about 6 and 4%, but one soft polar mode was 30% too low. Those tests had phonopy's usual interpolation, and not this one, which hasn't been tested against measurement. It's least sure for the softest sound waves, which it can make too stiff or too soft, and so for the displacements, above all in layers, chains or molecules."}, "notes": ["The force constants are from frozen waves at 6 distinct wavevectors, on a superlattice that is at least 8 Å across.", "The band gap in r²SCAN+rVV10 is too small for Born charges, so the LO–TO splitting is left out near Γ, and the top of each band of modes may be too low. So may the highest frequency, and any gap between the bands may be too wide or not be real.", "On a superlattice under 10 Å across the displacements may be off by 5% or more, since it has few of the long waves on which they rest.", "The sums over the modes are given whether or not the crystal survives to each temperature, and leave out anharmonicity and thermal expansion.", "An instability between the calculated wavevectors could be missed, as could a weak one to a uniform strain.", "The Debye temperature is that of a Debye spectrum with the same mean frequency, and can lie far from the usual one, which rests on the sound waves.", "The values leave out spin–orbit coupling.", "The remaining notes are on the crystal's structure and ground state.", "The ground state's two gaps alone don't show whether spin–orbit coupling has inverted the bands."], "caution": "Some of these results are doubtful; see the notes after them.", "values": {"has_imaginary_modes": false, "highest_frequency_cm-1": 253, "optical_frequencies_at_gamma_cm-1": [62, 62, 184, 206, 223, 223, 237, 238, 238], "frequencies_at_zone_boundary_cm-1": {"R": [46, 47, 50, 58, 168, 177, 213, 215, 222, 224, 236, 238], "Z": [56, 56, 58, 58, 101, 130, 222, 222, 223, 234, 234, 253], "M": [58, 66, 69, 69, 193, 193, 203, 210, 222, 226, 226, 226], "X": [59, 59, 82, 90, 133, 149, 210, 210, 222, 229, 234, 248], "A": [78, 80, 96, 96, 170, 170, 186, 189, 226, 226, 235, 238]}, "dispersion_cm-1": {"(ζ, 0, 0)": {"ζ = 0": [0, 0, 0, 62, 62, 184, 206, 223, 223, 237, 238, 238], "ζ = 1/8*": [20, 24, 44, 63, 75, 181, 202, 223, 223, 237, 238, 239], "ζ = 1/4*": [37, 46, 64, 83, 94, 174, 197, 221, 222, 235, 236, 243], "ζ = 3/8*": [50, 64, 66, 98, 115, 161, 200, 217, 222, 231, 235, 247], "ζ = 1/2": [59, 59, 82, 90, 133, 149, 210, 210, 222, 229, 234, 248]}, "(ζ, ζ, 0)": {"ζ = 0": [0, 0, 0, 62, 62, 184, 206, 223, 223, 237, 238, 238], "ζ = 1/8*": [29, 32, 61, 75, 75, 179, 199, 220, 226, 236, 238, 239], "ζ = 1/4*": [49, 53, 87, 89, 118, 174, 191, 219, 226, 232, 236, 239], "ζ = 3/8*": [57, 65, 78, 79, 165, 184, 198, 219, 220, 227, 231, 233], "ζ = 1/2": [58, 66, 69, 69, 193, 193, 203, 210, 222, 226, 226, 226]}, "(0, 0, ζ)": {"ζ = 0": [0, 0, 0, 62, 62, 184, 206, 223, 223, 237, 238, 238], "ζ = 1/8*": [17, 17, 30, 62, 62, 176, 210, 223, 223, 238, 238, 240], "ζ = 1/4*": [33, 33, 59, 63, 63, 161, 216, 222, 222, 236, 236, 246], "ζ = 3/8*": [47, 47, 62, 62, 86, 142, 221, 222, 222, 235, 235, 251], "ζ = 1/2": [56, 56, 58, 58, 101, 130, 222, 222, 223, 234, 234, 253]}}, "density_of_states": {"bin_width_cm-1": 20, "percent_of_modes": [0, 2, 11, 13, 8, 2, 2, 5, 7, 3, 11, 32, 4]}, "mean_frequency_cm-1": 159, "mean_frequency_by_element_cm-1": {"Zn": 151, "Sn": 137, "As": 174}, "debye_temperature_of_the_mean_frequency_K": 305, "widest_gap_cm-1": 0, "zero_point_energy_meV_per_atom": 29.6, "vibrational_free_energy_meV_per_atom": {"50 K": 29, "100 K": 24, "200 K": 3, "298 K": -30, "600 K": -172, "1000 K": -420}, "vibrational_entropy_J_per_K_mol_atoms": {"50 K": 5.1, "100 K": 13.4, "200 K": 26.9, "298 K": 36.0, "600 K": 52.9, "1000 K": 65.6}, "isochoric_heat_capacity_J_per_K_mol_atoms": {"50 K": 8.2, "100 K": 16.1, "200 K": 22.0, "298 K": 23.5, "600 K": 24.6, "1000 K": 24.8}, "isochoric_specific_heat_at_298_K_J_per_g_K": 0.282, "mean_on_site_force_constant_N_per_m": {"Zn": 106, "Sn": 169, "As": 157}, "rms_displacement_along_one_axis_at_298_K_Å": {"Zn": 0.117, "Sn": 0.101, "As": 0.101}, "rms_displacement_along_one_axis_at_0_K_Å": {"Zn": 0.049, "Sn": 0.039, "As": 0.042}, "rms_displacement_by_axis_at_298_K_Å": {"Zn": {"c": 0.119, "perpendicular to c": 0.116}, "Sn": {"c": 0.107, "perpendicular to c": 0.097}, "As": {"c": 0.103, "perpendicular to c": 0.1}}}, "measured": ["Measured on ZnSnAs2 (chalcopyrite, I-42d): Debye temperature 271 K (calorimetric, 0 K value, low-temperature specific heat).", "Measured on ZnSnAs2 (I-42d): Debye temperature 270 K (from elastic constants).", "Measured on ZnSnAs2 (I-42d): Debye temperature 271 K (from data near 4 K, thermal conductivity).", "Measured on ZnSnAs2 (I-42d): heat capacity 96.4 J/(mol K).", "Measured on ZnSnAs2 (I-42d): standard entropy 163.7 J/(mol K).", "Measured on ZnSnAs2 (I-42d): standard entropy 163.7 J/(mol K), or 40.92 J/(K·mol of atoms)."], "structure": {"cell": {"a": 4.143, "c": 5.81}, "sites": [["Zn", "1a", 0, 0, 0], ["Sn", "1c", 0.5, 0.5, 0.5], ["As", "2g", 0, 0.5, 0.2244]], "relaxed_in": "r²SCAN+rVV10", "starting_structure": "a calculated one from the Materials Project"}, "ground_state": {"method": "r²SCAN+rVV10", "program": "dft", "energy_above_hull_meV_per_atom": 0, "magnetic_order": "none"}, "notes_on_the_results": {"notes": ["For the interpolation, each force constant is shared among its pair's periodic images, with weights that fall as the seventh power of their distance, and the shares are then adjusted to meet Born and Huang's conditions of rotational invariance and zero stress. That leaves the modes at the superlattice's own wavevectors as they were calculated.", "With so small a gap the electrons are smeared by 0.15 eV, as a metal's are, which can put some of them across it.", "The zone's boundary is listed only where a wave doubles the cell. The softest mode there has 44% of its kinetic energy on Sn, 44% on As and 13% on Zn.", "The spectrum has no gap wider than 6 cm⁻¹.", "The dispersion's lines are in the reciprocal axes of the conventional cell, and run from Γ up to the wave that doubles the primitive cell. A point with * is interpolated, which is least sure for the lowest branches, and can make a real mode imaginary, or an imaginary one real. On a superlattice under 10 Å across, a low mode with * can be off by half or more, as one was in our test of HfVGe. Without the LO–TO splitting, its longitudinal modes may be too low at ζ = 0, and any interpolated point is less sure.", "The remaining notes are on the crystal's structure and ground state.", "In r²SCAN+rVV10, a gap as narrow as this crystal's is often half the real one, or less."]}, "run_times": {"this_property": ["r²SCAN+rVV10 single point (4 atoms, 1,536 k-points): 20 s on 4 vCPUs (AMD EPYC).", "r²SCAN+rVV10 single point, 22 runs: from 18 s (4 atoms, 1,536 k-points) to 50 s (8 atoms, 768 k-points) on 16 vCPUs (AMD EPYC), summing to 13 min.", "phonopy, phonon spectrum and thermal properties from given force constants (4 atoms): 2 s on 4 vCPUs (AMD EPYC).", "phonopy, phonon spectrum and thermal properties from given force constants (4 atoms): 1 s on 1 vCPU (Intel Xeon).", "phonopy, phonon density of states from given force constants (4 atoms): 1 s on 1 vCPU (Intel Xeon).", "phonopy, phonon dispersion from given force constants (4 atoms): 1 s on 1 vCPU (Intel Xeon).", "Together these used 3.6 vCPU-hours."]}}